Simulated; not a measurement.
{"formula": "ZrTiTe3", "space_group": "Cmc2_1", "property": "electric field gradients and quadrupole couplings", "method": {"name": "r²SCAN+rVV10", "program": "dft", "known_error": "In our tests on 74 crystals, none a known magnet or with a U, 83 quadrupole couplings lay typically 10% from the measured ones, but small ones can be far off, and in four salts with nearly degenerate d orbitals Fe's Mössbauer splittings were mostly 1.6 to 3 times too large."}, "notes": ["The gradients are for atoms at rest. Vzz is the tensor's principal value of largest size. A coupling is the size of eQVzz/h, for the isotope's tabulated quadrupole moment Q (Stone, IAEA, INDC(NDS)-0833, 2021). A site's number counts its element's sites in the structure's order.", "Spin–orbit coupling is left out, which can move the gradients at and beside Te. In our tests it moved some heavy elements' by next to nothing, and Bi's in Bi₂Se₃ by over half.", "The gradients are those of the magnetic state, whose order, uneven filling of the orbitals or slight distortion can give a site a gradient or an asymmetry that the structure's symmetry forbids. Where it makes a site's atoms differ, the largest is given. An NQR line leaves out the hyperfine field of that order, which would split it.", "The remaining notes are on the crystal's structure and ground state.", "r²SCAN+rVV10 can give a metal moments that are too large, or that the real one lacks, and can choose the wrong order."], "caution": "Some of these results are doubtful; see the notes after them.", "values": {"sites": {"Zr": {"Vzz_1e21_V_per_m2": -1.53, "asymmetry": 0.64, "isotope": "91Zr", "quadrupole_coupling_size_MHz": 6.52, "highest_NQR_line_MHz": 1.83}, "Ti": {"Vzz_1e21_V_per_m2": -2.99, "asymmetry": 0.5, "Vzz_axis": "towards a neighbouring Te", "isotope": "49Ti", "quadrupole_coupling_size_MHz": 17.8, "highest_NQR_line_MHz": 3.72}, "Te1": {"Vzz_1e21_V_per_m2": -11.3, "asymmetry": 0.08}, "Te2": {"Vzz_1e21_V_per_m2": 1.53, "asymmetry": 0.72}, "Te3": {"Vzz_1e21_V_per_m2": 2.8, "asymmetry": 0.73}}}, "structure": {"cell": {"a": 3.97, "b": 20.589, "c": 6.906}, "sites": [["Zr", "4a", 0, 0.1591, 0], ["Ti", "4a", 0, 0.3366, 0.0732], ["Te", "4a", 0, 0.076, 0.6843], ["Te", "4a", 0, 0.2438, 0.3755], ["Te", "4a", 0, 0.411, 0.7132]], "relaxed_in": "r²SCAN+rVV10", "starting_structure": "a calculated one from the Alexandria database"}, "ground_state": {"method": "r²SCAN+rVV10", "program": "dft", "energy_above_hull_meV_per_atom": 90, "magnetic_order": "ferromagnetic", "kind_of_order_is_decided_in_this_method": false}, "notes_on_the_results": {"notes": ["At Zr, Te1, Te2 and Te3, a coarser mesh of k-points may change the gradient by up to a quarter, or by 0.04 × 10²¹ V/m² where it is small.", "The remaining notes are on the crystal's structure and ground state.", "Another structure of this formula, one from Alexandria in space group P2_1/m, lies 72 meV per atom below the crystal.", "The magnetic order is undecided, since the lowest states are too close to rank with confidence."]}, "run_times": {"this_property": ["r²SCAN+rVV10 single point with electric field gradients, 2 runs (10 atoms, spin-polarised): 66 s (864 k-points) and 91 s (1,440 k-points) on 16 vCPUs (AMD EPYC)."]}}